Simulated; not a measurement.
{"material": "amorphous SiO₂/largely crystalline HfO₂ with an oxide layer of 75% V and 25% La", "family": "dipole layers between amorphous silica and largely crystalline hafnia", "design": {"dopant": "La", "codopant": "V", "share": 75}, "added_cations_1e14_per_cm2": {"La": 1.81, "V": 5.44}, "method": "Learned potentials made this structure. NEP89 quenched the two films, and PET-MAD relaxed them, and then, with every mass set to 25 u, melted the middle of the stack at 5000 K, held it at 3200 K for 4.5 ps, cooled it to 1400 K in 9 ps and then to 100 K, and relaxed it. r²SCAN at 500 eV (PAW, Γ point, dipole correction) then relaxed it for up to 12 steps, towards 0.12 eV/Å. Atoms tagged 0 stayed where the potentials put them, and those tagged 2 moved as one body. The undoped stacks' and crystalline oxides' values were calculated beforehand in the DFT code, with the same PAW files. A threshold shift is the vacuum step of a blank, which is the same stack with a layer of HfO₂, less this stack's.", "check_against_measurements": "This method missed its check: for six elements, differences between mean shifts were 0.32 V off, where 0.25 was allowed and predicting no change gives 0.44. That supports a large change's direction, and not its size. The other quantities are unchecked. No measured shift was compared for V.", "limits": "There is no silicon channel, gate metal or fixed charge, and the layer was put at the interface by hand. The potentials have no explicit long-range electrostatics. PET-MAD's energies favour large dipoles more than r²SCAN's do, so it probably exaggerates differences between layers. The slab's free faces can set its gap. The melt's height is fixed by an assumed volume for each oxide, which the added thickness mostly repeats.", "note": "This is one small glass. Its step scatters from glass to glass by 0.6 to 1.2 V, depending on the layer, so only the mean of many is a prediction. A state's shares are as the DFT code divides it among the atoms, and another division would give other shares.", "zero_of_the_shifts": "The blank only adds HfO₂ to HfO₂, which should shift nothing, yet its vacuum step lies 0.26 ± 0.05 V from that of the stack with no layer, for an unknown cause. So the zero of these shifts is unsure by about that much, and those from the blank were mostly more negative than the measured ones.", "threshold_shift_of_all_cells_V": {"mean": -0.343, "standard_error": 0.073, "cells": 127, "mean_from_the_stack_with_no_layer": -0.077}, "r2SCAN": {"vacuum_step_hafnia_less_silica_eV": -1.538, "slab_gap_eV": 2.066, "highest_filled_state_shares": {"O": 0.95, "Si": 0.0, "Hf": 0.05, "La": 0.0, "V": 0.0}, "lowest_empty_state_shares": {"O": 0.26, "Si": 0.01, "Hf": 0.01, "La": 0.01, "V": 0.71}, "threshold_shift_V": -0.05, "largest_force_left_eV_per_angstrom": 0.067, "dopants": {"La": {"effective_coordination_number": 3.84, "oxygen_bond_angstrom": 2.319, "share_of_its_oxygens_on_Si": 0.44, "share_of_its_oxygens_on_Hf": 0.22}, "V": {"effective_coordination_number": 3.8, "oxygen_bond_angstrom": 1.705, "share_of_its_oxygens_on_Si": 0.13, "share_of_its_oxygens_on_Hf": 0.65}}, "Si_O_Si_bridges": 44, "oxygens_on_one_Si": 8, "O_O_bonds": 0}, "structure_from_the_learned_potentials": {"cell_angstrom": [10.5, 10.5, 30.0], "elements": "O Si O O Si O O O O O O O Si Si O O Si Si O O Si O O O O O O Si Si O Si Si O Si Si Si O Si O O O Si Si O O O O O Si Si O O Si Si O O O O O O Si O O O O Si O O O O Si O O O O Hf O O Hf O O O O O O O Hf O O O O O O Hf O O O O Hf O O O Hf Hf O O Hf Hf O O O O O O O O Hf O Hf O Hf Hf O Hf O Hf O Hf O Hf Hf O Hf O O Hf O Hf Hf O O Hf O Hf O La O V O O La O O V O V O O O O O O O O O V V O O V", "tags": "11101010001001110000010010011111101100010101111100010010000101001011001012222211221111222121212211221211112221111112122212222121211121212221121111111111111111111111111111", "positions_angstrom": [[2.372, 8.119, 10.438], [1.972, 6.789, 11.276], [8.453, 1.291, 12.378], [10.174, 3.996, 5.293], [5.955, 3.113, 10.855], [6.128, 1.006, 5.771], [5.601, 1.667, 10.197], [4.032, 7.667, 8.395], [0.287, 7.834, 7.609], [8.171, 8.088, 7.959], [6.132, 5.721, 12.328], [9.475, 1.37, 5.685], [5.433, 10.312, 6.666], [3.316, 4.29, 9.629], [9.702, 8.624, 9.965], [7.451, 10.244, 15.075], [9.619, 8.668, 8.359], [2.504, 10.096, 6.927], [2.319, 4.42, 5.672], [2.261, 8.677, 6.125], [0.765, 8.012, 6.065], [6.734, 6.895, 9.978], [1.303, 0.606, 6.554], [10.314, 9.224, 5.454], [8.273, 7.425, 11.916], [5.412, 8.695, 6.348], [7.575, 3.194, 5.595], [2.343, 3.71, 13.324], [4.889, 9.526, 11.845], [4.86, 4.125, 10.18], [6.751, 7.027, 11.59], [8.596, 1.9, 10.895], [10.383, 4.34, 9.861], [4.936, 7.294, 7.09], [5.278, 4.582, 13.11], [0.787, 3.28, 10.683], [6.409, 2.52, 7.898], [6.594, 1.3, 8.959], [6.242, 6.45, 7.538], [2.254, 3.067, 9.978], [8.523, 5.543, 8.517], [9.756, 7.983, 11.477], [10.264, 0.127, 6.338], [8.04, 1.0, 9.634], [1.143, 3.693, 12.22], [3.464, 9.801, 12.652], [5.439, 4.723, 14.712], [5.701, 8.17, 12.116], [9.132, 2.937, 6.002], [0.816, 5.0, 5.926], [6.099, 10.469, 8.148], [4.516, 9.563, 10.283], [6.217, 2.586, 6.272], [9.75, 4.507, 8.391], [2.625, 5.583, 10.35], [9.269, 3.171, 7.606], [0.504, 5.069, 7.524], [4.152, 6.164, 6.214], [0.719, 6.55, 5.361], [5.844, 0.167, 12.58], [3.755, 4.588, 6.445], [3.665, 4.555, 12.834], [2.544, 9.824, 8.519], [3.454, 4.271, 8.008], [0.341, 6.769, 11.348], [7.463, 6.754, 8.53], [5.737, 3.174, 12.452], [7.602, 3.248, 10.681], [3.888, 0.28, 6.525], [4.923, 3.544, 5.946], [3.384, 8.77, 9.402], [9.679, 10.195, 7.801], [3.92, 0.748, 20.977], [2.702, 2.407, 22.687], [10.477, 2.399, 22.881], [4.107, 7.648, 23.177], [2.735, 0.65, 24.638], [7.986, 0.651, 24.638], [7.793, 0.398, 17.212], [1.259, 7.656, 16.379], [10.47, 5.895, 22.886], [7.98, 4.15, 24.652], [7.881, 3.862, 16.037], [8.753, 5.679, 13.933], [9.092, 4.199, 21.076], [6.367, 2.079, 14.649], [9.354, 4.146, 23.177], [2.731, 4.147, 24.647], [0.296, 0.644, 24.696], [2.502, 6.942, 12.783], [2.694, 5.893, 22.69], [1.663, 10.487, 14.596], [7.944, 5.893, 22.691], [2.769, 5.887, 20.346], [7.953, 2.409, 22.691], [10.477, 9.394, 22.878], [5.15, 7.143, 18.372], [1.47, 0.149, 20.521], [1.444, 2.398, 24.269], [7.983, 7.646, 24.642], [9.492, 7.836, 21.105], [5.542, 7.653, 24.707], [5.806, 3.419, 16.236], [8.148, 2.546, 20.573], [10.104, 7.236, 18.474], [6.176, 1.591, 17.471], [4.107, 4.15, 23.176], [6.695, 2.401, 24.274], [5.223, 9.398, 22.885], [0.632, 2.455, 19.811], [3.795, 7.584, 21.067], [5.822, 4.539, 17.801], [7.538, 7.203, 19.716], [6.272, 2.626, 20.174], [8.774, 1.969, 18.671], [0.292, 7.647, 24.702], [9.482, 6.035, 20.13], [5.546, 0.65, 24.699], [9.358, 7.644, 23.174], [5.54, 4.15, 24.705], [7.961, 9.078, 20.424], [4.112, 0.651, 23.173], [2.731, 7.646, 24.644], [6.69, 5.899, 24.277], [5.228, 2.402, 22.884], [5.252, 1.161, 19.346], [5.22, 5.901, 22.89], [10.403, 0.615, 19.351], [2.701, 9.397, 22.688], [9.522, 3.336, 17.223], [6.955, 6.103, 18.116], [8.738, 9.86, 18.705], [1.443, 9.394, 24.269], [9.1, 0.643, 20.982], [7.953, 9.397, 22.689], [2.383, 2.266, 20.661], [0.289, 4.145, 24.703], [9.364, 0.646, 23.171], [6.693, 9.398, 24.271], [1.061, 2.945, 17.216], [6.422, 10.293, 20.1], [1.439, 5.894, 24.273], [9.208, 1.465, 16.242], [3.006, 9.335, 20.425], [4.069, 9.83, 18.724], [2.712, 6.5, 14.915], [10.132, 9.094, 12.578], [2.666, 3.369, 17.632], [3.763, 3.134, 16.364], [3.352, 2.208, 18.837], [9.695, 0.272, 13.889], [2.836, 2.1, 13.43], [7.666, 6.68, 16.378], [4.872, 8.62, 17.584], [10.1, 5.06, 16.236], [3.053, 0.448, 13.919], [4.08, 8.244, 16.183], [3.409, 4.068, 20.948], [2.172, 7.837, 19.18], [1.889, 4.39, 14.674], [10.236, 2.033, 10.727], [0.733, 9.86, 17.97], [8.603, 4.836, 18.588], [4.501, 0.254, 14.958], [2.775, 4.896, 18.343], [6.123, 0.512, 14.282], [8.61, 5.462, 15.493], [0.897, 5.643, 20.336], [6.384, 9.326, 17.275], [0.914, 8.133, 17.931]]}, "structure_after_r2SCAN": {"cell_angstrom": [10.5, 10.5, 30.0], "elements": "O Si O O Si O O O O O O O Si Si O O Si Si O O Si O O O O O O Si Si O Si Si O Si Si Si O Si O O O Si Si O O O O O Si Si O O Si Si O O O O O O Si O O O O Si O O O O Si O O O O Hf O O Hf O O O O O O O Hf O O O O O O Hf O O O O Hf O O O Hf Hf O O Hf Hf O O O O O O O O Hf O Hf O Hf Hf O Hf O Hf O Hf O Hf Hf O Hf O O Hf O Hf Hf O O Hf O Hf O La O V O O La O O V O V O O O O O O O O O V V O O V", "tags": "11101010001001110000010010011111101100010101111100010010000101001011001012222211221111222121212211221211112221111112122212222121211121212221121111111111111111111111111111", "positions_angstrom": [[2.34, 8.092, 10.409], [1.959, 6.756, 11.243], [8.413, 1.263, 12.382], [10.174, 3.996, 5.293], [5.944, 3.091, 10.822], [6.128, 1.006, 5.771], [5.576, 1.655, 10.17], [4.032, 7.667, 8.395], [0.287, 7.834, 7.609], [8.171, 8.088, 7.959], [6.189, 5.653, 12.346], [9.475, 1.37, 5.685], [5.433, 10.312, 6.666], [3.303, 4.263, 9.616], [9.694, 8.602, 9.97], [7.577, 10.094, 14.911], [9.619, 8.668, 8.359], [2.504, 10.096, 6.927], [2.319, 4.42, 5.672], [2.261, 8.677, 6.125], [0.765, 8.012, 6.065], [6.763, 6.869, 9.992], [1.303, 0.606, 6.554], [10.314, 9.224, 5.454], [8.296, 7.382, 11.955], [5.412, 8.695, 6.348], [7.575, 3.194, 5.595], [2.439, 3.597, 13.263], [4.912, 9.441, 11.8], [4.842, 4.112, 10.181], [6.781, 6.97, 11.602], [8.577, 1.884, 10.904], [10.376, 4.298, 9.861], [4.936, 7.294, 7.09], [5.331, 4.5, 13.089], [0.788, 3.237, 10.671], [6.409, 2.52, 7.898], [6.594, 1.3, 8.959], [6.242, 6.45, 7.538], [2.246, 3.03, 9.947], [8.523, 5.543, 8.517], [9.764, 7.946, 11.47], [10.264, 0.127, 6.338], [8.031, 0.983, 9.645], [1.198, 3.618, 12.208], [3.508, 9.712, 12.644], [5.473, 4.562, 14.699], [5.687, 8.074, 12.118], [9.132, 2.937, 6.002], [0.816, 5.0, 5.926], [6.099, 10.469, 8.148], [4.523, 9.506, 10.255], [6.217, 2.586, 6.272], [9.75, 4.507, 8.391], [2.601, 5.545, 10.33], [9.269, 3.171, 7.606], [0.504, 5.069, 7.524], [4.152, 6.164, 6.214], [0.719, 6.55, 5.361], [5.905, 0.097, 12.411], [3.755, 4.588, 6.445], [3.716, 4.532, 12.798], [2.544, 9.824, 8.519], [3.454, 4.271, 8.008], [0.33, 6.722, 11.331], [7.463, 6.754, 8.53], [5.741, 3.097, 12.417], [7.592, 3.233, 10.664], [3.888, 0.28, 6.525], [4.923, 3.544, 5.946], [3.363, 8.75, 9.389], [9.679, 10.195, 7.801], [3.947, 0.346, 20.816], [2.674, 1.977, 22.531], [10.449, 1.969, 22.726], [4.079, 7.219, 23.021], [2.707, 0.22, 24.482], [7.958, 0.221, 24.482], [7.867, 0.145, 17.072], [1.372, 7.207, 16.32], [10.442, 5.466, 22.73], [7.952, 3.72, 24.497], [7.941, 3.547, 15.963], [8.755, 5.128, 13.677], [9.042, 3.753, 20.896], [6.582, 1.984, 14.491], [9.326, 3.716, 23.021], [2.703, 3.718, 24.492], [0.268, 0.214, 24.541], [2.517, 6.886, 12.735], [2.666, 5.463, 22.534], [1.84, 10.511, 14.644], [7.916, 5.463, 22.536], [2.762, 5.476, 20.223], [7.925, 1.979, 22.536], [10.449, 8.964, 22.722], [5.2, 6.839, 17.923], [1.5, -0.239, 20.353], [1.416, 1.968, 24.113], [7.955, 7.217, 24.486], [9.462, 7.43, 20.96], [5.514, 7.223, 24.551], [5.858, 3.142, 16.146], [8.085, 2.096, 20.443], [10.094, 6.907, 18.364], [6.226, 1.315, 17.324], [4.079, 3.72, 23.021], [6.667, 1.972, 24.118], [5.195, 8.968, 22.729], [0.68, 2.08, 19.605], [3.826, 7.168, 20.907], [5.92, 4.27, 17.687], [7.516, 6.898, 19.496], [6.228, 2.296, 20.017], [8.769, 1.633, 18.544], [0.264, 7.217, 24.546], [9.475, 5.629, 20.01], [5.518, 0.22, 24.544], [9.33, 7.215, 23.018], [5.512, 3.72, 24.55], [8.002, 8.732, 20.237], [4.084, 0.222, 23.017], [2.703, 7.216, 24.488], [6.662, 5.469, 24.121], [5.2, 1.972, 22.728], [5.265, 0.819, 19.167], [5.192, 5.471, 22.735], [10.443, 0.249, 19.19], [2.673, 8.967, 22.533], [9.601, 3.069, 17.132], [7.058, 5.852, 17.853], [8.789, 9.518, 18.517], [1.415, 8.964, 24.113], [9.144, 0.217, 20.828], [7.925, 8.967, 22.534], [2.401, 1.848, 20.502], [0.261, 3.715, 24.547], [9.336, 0.216, 23.016], [6.665, 8.968, 24.115], [1.147, 2.672, 17.082], [6.516, 10.032, 19.944], [1.411, 5.464, 24.117], [9.339, 1.204, 16.143], [3.038, 8.932, 20.277], [4.127, 9.448, 18.582], [2.924, 6.311, 14.796], [10.182, 9.053, 12.562], [2.744, 3.054, 17.492], [3.842, 2.791, 16.234], [3.38, 1.849, 18.684], [9.864, 0.313, 13.797], [3.0, 2.014, 13.273], [7.793, 6.369, 16.091], [4.936, 8.393, 17.32], [10.17, 4.673, 15.991], [3.215, 0.399, 13.888], [4.116, 8.207, 15.897], [3.404, 3.655, 20.819], [2.162, 7.468, 19.085], [2.034, 4.19, 14.666], [10.225, 2.001, 10.768], [0.782, 9.488, 17.811], [8.688, 4.566, 18.394], [4.713, 0.218, 14.847], [2.881, 4.56, 18.254], [6.318, 0.433, 14.09], [8.672, 5.069, 15.262], [0.882, 5.229, 20.158], [6.467, 9.088, 17.091], [0.93, 7.758, 17.82]]}, "run_times": ["melt and quench of 2 cells with the learned potential PET-MAD, 64 runs (170 atoms): 3,049 to 9,246 s each on 4 vCPUs (AMD EPYC).", "r²SCAN relaxation, 128 runs (170 atoms): 120 to 1,245 s each on 16 vCPUs (AMD EPYC, Intel Xeon).", "HSE06 single point, 4 runs (170 atoms): 857 to 1,393 s each on 16 vCPUs (AMD EPYC, Intel Xeon)."]}